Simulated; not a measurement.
{"formula": "BiIn2S4", "space_group": "Imma", "property": "Seebeck coefficient against doping and temperature", "of": {"carriers": "electrons"}, "method": {"name": "Boltzmann equation at a constant relaxation time, on r²SCAN's bands with spin–orbit coupling and without rVV10", "program": "The DFT code and BoltzTraP2 26.3.1", "known_error": "In our tests on six undoped semimetals at 300 K, it had the wrong sign in four, and missed the measured coefficients by 9 to 177 μV/K. In later tests with the DFT code on ScAs and WSi₂, whose bands overlap by over 1 eV, it had the right signs, and missed their small coefficients by up to 7 μV/K. Our only test on a doped crystal whose bands overlap by over 0.1 eV in r²SCAN was Cu₃SbSe₄, which is really a semiconductor, and there it missed measured coefficients by up to 340 μV/K."}, "notes": ["Each mass is that of one parabolic band with as many electrons and the same conductivity or Seebeck coefficient. Those are of the electrons alone, and count the undoped crystal's own among them.", "The values without an axis are for grains of all orientations side by side.", "While one sign of carrier conducts, the coefficient depends on how the relaxation time changes with energy, and not on its length. The second set of values has scattering in proportion to the density of states, which in doped crystals missed measurements by more, nearly always falling short, and sometimes had the wrong sign. Among undoped semimetals it had the measured sign in CoSi, NbP, NbAs, TaAs and ScAs, but on r²SCAN's bands not in Fe₂VAl.", "Doping only moves the Fermi level in the static crystal's bands, which is crude at 10²¹ per cm³. Phonon drag and polarons are left out, and whether the crystal can be so doped or so heated isn't calculated.", "The remaining notes are on the crystal's structure and ground state.", "Another structure of this formula, one built by analogy with a form of BiGa₂S₄, in space group P4/nnc, lies 79 meV per atom below the crystal."], "caution": "Some of these results are doubtful; see the notes after them.", "structure": {"cell": {"a": 7.875, "b": 8.095, "c": 11.25}, "sites": [["Bi", "4a", 0, 0, 0], ["In", "4c", 0.25, 0.25, 0.25], ["In", "4e", 0, 0.25, 0.6342], ["S", "8h", 0, 0.024, 0.2501], ["S", "8i", 0.2487, 0.25, 0.0102]], "relaxed_in": "r²SCAN+rVV10", "starting_structure": "a calculated one from the Alexandria database"}, "values": {"net_doping_per_cm3": [1e+18, 1e+19, 1e+20, 1e+21], "seebeck_coefficient_microvolt_per_K": {"300 K": [-3, -3, -3, -1], "600 K": [-6, -6, -6, -2], "900 K": [-9, -9, -9, -4]}, "seebeck_coefficient_with_scattering_by_density_of_states_microvolt_per_K": {"300 K": [14, 14, 15, 19], "600 K": [23, 23, 24, 31], "900 K": [29, 29, 30, 37]}, "seebeck_coefficient_by_axis_microvolt_per_K": {"a": {"300 K": [1, 1, 1, 5], "600 K": [0, 0, 1, 6], "900 K": [-2, -2, -1, 5]}, "b": {"300 K": [-7, -7, -7, -7], "600 K": [-14, -14, -14, -12], "900 K": [-19, -19, -19, -15]}, "c": {"300 K": [0, 0, 0, 4], "600 K": [-1, 0, 0, 6], "900 K": [-2, -2, -1, 6]}}, "conductivity_over_relaxation_time_1e18_per_ohm_m_s": {"300 K": [180, 180, 190, 190], "600 K": [180, 180, 180, 190], "900 K": [180, 180, 180, 180]}, "conductivity_over_relaxation_time_by_axis_1e18_per_ohm_m_s": {"a": {"300 K": [140, 140, 140, 140], "600 K": [140, 140, 140, 140], "900 K": [140, 140, 140, 130]}, "b": {"300 K": [240, 240, 240, 260], "600 K": [240, 240, 240, 260], "900 K": [240, 240, 240, 250]}, "c": {"300 K": [170, 170, 170, 170], "600 K": [170, 170, 170, 160], "900 K": [160, 160, 160, 160]}}, "undoped_seebeck_coefficient_microvolt_per_K": {"300 K": -3, "600 K": -6, "900 K": -9}, "undoped_seebeck_coefficient_with_scattering_by_density_of_states_microvolt_per_K": {"300 K": 14, "600 K": 23, "900 K": 29}, "undoped_seebeck_coefficient_by_axis_microvolt_per_K": {"a": {"300 K": 1, "600 K": 0, "900 K": -2}, "b": {"300 K": -7, "600 K": -14, "900 K": -19}, "c": {"300 K": 0, "600 K": -1, "900 K": -2}}, "undoped_conductivity_over_relaxation_time_1e18_per_ohm_m_s": {"300 K": 180, "600 K": 180, "900 K": 180}, "undoped_conductivity_over_relaxation_time_by_axis_1e18_per_ohm_m_s": {"a": {"300 K": 140, "600 K": 140, "900 K": 140}, "b": {"300 K": 240, "600 K": 240, "900 K": 240}, "c": {"300 K": 170, "600 K": 170, "900 K": 160}}, "undoped_carriers_of_each_sign_per_cm3": {"300 K": 2.4e+21, "600 K": 2.4e+21, "900 K": 2.4e+21}, "fermi_level_above_the_conduction_band_bottom_eV": {"300 K": [1.27, 1.27, 1.28, 1.35], "600 K": [1.26, 1.26, 1.27, 1.34], "900 K": [1.25, 1.25, 1.26, 1.33]}, "conductivity_mass_in_electron_masses": {"300 K": [0.68, 0.68, 0.68, 0.77], "600 K": [0.69, 0.69, 0.7, 0.78], "900 K": [0.72, 0.72, 0.72, 0.81]}, "seebeck_mass_in_electron_masses": {"300 K": [0.64, 0.64, 0.64, 0.64], "600 K": [0.65, 0.65, 0.65, 0.66], "900 K": [0.65, 0.65, 0.65, 0.65]}, "highest_power_factor_over_relaxation_time_1e10_W_per_m_K2_s": {"300 K": 0.16, "600 K": 0.67, "900 K": 1.6}, "doping_at_that_power_factor_per_cm3": {"300 K": 1e+17, "600 K": 1e+17, "900 K": 1e+17}, "seebeck_coefficient_at_that_power_factor_microvolt_per_K": {"300 K": -3, "600 K": -6, "900 K": -9}, "overlap_of_these_bands_eV": 1.9}, "ground_state": {"method": "r²SCAN+rVV10", "program": "dft", "energy_above_hull_meV_per_atom": 120, "magnetic_order": "none"}, "notes_on_the_results": {"notes": ["The undoped crystal's own electrons and holes change the coefficient by 10 μV/K or more up to 10²¹ per cm³ at 300 K, up to 10²¹ at 600 K and up to 10²¹ at 900 K, and the second set's often at heavier doping and lower temperature too. Those values hang on the overlap, and on giving electrons and holes the same relaxation time. r²SCAN can close a real gap. HSE06 gives these bands no gap.", "The bands have an overlap of 1.90 eV, against an overlap of 1.99 eV without spin–orbit coupling. A narrow gap or an overlap can change much with the method, and these results with it.", "Within 0.3 eV of their bottom, the conduction bands have minima at Γ (one valley).", "BoltzTraP2 interpolated the bands from 691 k-points that symmetry leaves distinct, and misses further points in and around the overlap by about 1 meV.", "If the real crystal has a gap, even HSE06 may leave it too narrow or closed, since the structure was relaxed without one, which can move the bonds that set it.", "The undoped values hang on the overlap, and the coefficient above all on the assumption that electrons and holes have the same relaxation time. At 300, 600 and 900 K the two sets disagree even in its sign, so the bands alone don't settle it.", "The highest power factor is sought among the dopings of 10¹⁷ to 10²¹ per cm³ that give the coefficient the carriers' own sign, and leave the Fermi level within 0.5 eV of the overlap. At 300, 600 and 900 K it is still rising at one of those limits. At 300, 600 and 900 K its coefficient is under 100 μV/K in size, so the carriers' own conduction of heat would leave a poor thermoelectric.", "The remaining notes are on the crystal's structure and ground state.", "Spin–orbit coupling takes the ground state's density of states at the Fermi level from 0.25 to 0.30 per eV per atom."]}, "run_times": {"this_property": ["r²SCAN single point (14 atoms, 3×3×3 k-mesh): 8 s on 4 vCPUs (AMD EPYC).", "r²SCAN single point (14 atoms, 288 k-points): 7 s on 16 vCPUs (AMD EPYC).", "r²SCAN single point with band energies (14 atoms, 5×5×5 k-mesh, bands at 102 k-points): 12 s on 16 vCPUs (AMD EPYC).", "r²SCAN+SOC single point with band energies, 4 runs (14 atoms, 144 k-points): from 45 s (bands at 27 k-points) to 4.5 min (bands at 256 k-points) on 16 vCPUs (Intel Xeon), summing to 9.8 min.", "BoltzTraP2, band interpolation and Boltzmann transport (14 atoms, 10 bands, 691 irreducible k-points): 17 s on 4 vCPUs (AMD EPYC).", "BoltzTraP2, band interpolation and search for valleys (14 atoms, 10 bands, 691 irreducible k-points): 12 s on 4 vCPUs (AMD EPYC).", "Together these used 2.7 vCPU-hours."]}}